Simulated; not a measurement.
{"formula": "CaCrO4", "space_group": "I4_1/amd", "property": "lattice thermal conductivity", "of": {"temperature_K": 600}, "method": {"name": "the phonons' Boltzmann equation with three-phonon, four-phonon and isotope scattering, and wave-like tunnelling between branches, on forces from r²SCAN", "program": "The DFT code, phono3py 4.13 and FourPhonon 1.3, with our own scripts for the force constants", "known_error": "In our test of r²SCAN near 300 K on 7 crystals with such strongly damped phonons, it was typically a factor of 1.4 from the measured value, and mostly too low."}, "notes": ["The conductivity is a mean over directions, for the perfect lattice as it is at 0 K, whether or not that survives to this temperature.", "The force constants were fitted to the forces in 76 randomly displaced supercells, with Born charges found by perturbation theory with r²SCAN.", "The strongest bonds set the cubic forces' share, which says little of a loosely held atom.", "The carriers' medians are weighted by the heat that each mode carries, and that of the free path needn't be the product of the other two. These medians follow whichever modes still carry the heat, so more scattering can raise them.", "Branches are counted from the lowest at each wavevector.", "The phonons' mesh has 686 wavevectors, and a listed mode's share of the heat is that of all its equivalent wavevectors together. The modes nearest Γ also stand for the longer waves that the mesh misses, so their shares, and those of the lowest frequencies, depend on the mesh. The four-phonon rates are sampled at random, so the lifetime and share of a mode that is scattered mostly that way can be far off.", "Tunnelling between branches is in the conductivity, and is left out of the shares of the heat and of the medians.", "The grains' walls are taken to scatter every phonon. The values by axis within one grain have the bulk crystal's tunnelling.", "Wavevectors q are in the reciprocal axes of the conventional cell.", "The remaining notes are on the crystal's structure and ground state.", "In a chromate or an alkali metal's vanadate, the gap in r²SCAN can be too wide, as four were by 15 to 23% in our tests."], "caution": "Some of these results are doubtful; see the notes after them.", "structure": {"origin_choice": 2, "cell": {"a": 7.23, "c": 6.254}, "sites": [["Ca", "4a", 0, 0.75, 0.125], ["Cr", "4b", 0, 0.25, 0.375], ["O", "16h", 0, 0.0702, 0.2154]], "relaxed_in": "r²SCAN", "starting_structure": "a measured one from the Crystallography Open Database"}, "values": {"conductivity_W_per_m_K": 2.6, "conductivity_by_axis_W_per_m_K": {"a": 2.2, "b": 2.2, "c": 3.2}, "isotopically_pure_conductivity_W_per_m_K": 2.6, "conductivity_in_100_nm_grains_W_per_m_K": 2.3, "conductivity_by_axis_within_one_100_nm_grain_W_per_m_K": {"a": 2.0, "b": 2.0, "c": 2.8}, "frequency_below_which_heat_is_carried_in_100_nm_grains_cm-1": {"50%": 76, "90%": 203}, "percent_of_heat_by_the_lowest_three_branches_in_100_nm_grains": 54, "lattice_thermal_diffusivity_mm2_per_s": 0.94, "isochoric_heat_capacity_MJ_per_m3_K": 2.73, "heat_carriers": {"median_free_path_nm": 8.5, "median_speed_km_per_s": 3.3, "median_lifetime_ps": 2.3, "percent_of_heat_capacity_that_carries_half_the_heat": 1.4}, "frequency_below_which_heat_is_carried_cm-1": {"50%": 72, "90%": 194}, "percent_of_heat_by_frequency_cm-1": {"0 to 50": 27, "50 to 100": 41, "100 to 150": 14, "150 to 200": 8, "200 to 250": 4, "250 to 300": 2, "over 300": 4}, "percent_of_heat_by_branch": {"1": 32, "2": 21, "3": 4, "4": 14, "5": 2, "6": 5, "7 to 36": 22}, "modes_that_carry_the_most_heat": [{"branch": 4, "at": "q = (1/7, 0, 1/7)", "equivalent_wavevectors": 8, "frequency_cm-1": 69, "speed_km_per_s": 6.8, "lifetime_ps": 4.4, "percent_of_heat": 4.7}, {"branch": 1, "at": "q = (1/7, 0, 1/7)", "equivalent_wavevectors": 8, "frequency_cm-1": 28, "speed_km_per_s": 3.1, "lifetime_ps": 16, "percent_of_heat": 3.7}, {"branch": 2, "at": "q = (1/7, 0, 0)", "equivalent_wavevectors": 4, "frequency_cm-1": 22, "speed_km_per_s": 3.3, "lifetime_ps": 26, "percent_of_heat": 3.3}, {"branch": 4, "at": "q = (1/7, 1/7, 1/7)", "equivalent_wavevectors": 8, "frequency_cm-1": 75, "speed_km_per_s": 6.4, "lifetime_ps": 3.8, "percent_of_heat": 3.2}, {"branch": 1, "at": "q = (2/7, 1/7, 0)", "equivalent_wavevectors": 8, "frequency_cm-1": 47, "speed_km_per_s": 5.5, "lifetime_ps": 3.8, "percent_of_heat": 2.0}, {"branch": 2, "at": "q = (1/7, 0, 1/7)", "equivalent_wavevectors": 8, "frequency_cm-1": 43, "speed_km_per_s": 4.2, "lifetime_ps": 4.1, "percent_of_heat": 1.7}, {"branch": 4, "at": "q = (2/7, 1/7, 1/7)", "equivalent_wavevectors": 16, "frequency_cm-1": 98, "speed_km_per_s": 5.4, "lifetime_ps": 1.7, "percent_of_heat": 1.7}, {"branch": 1, "at": "q = (1/7, 0, 0)", "equivalent_wavevectors": 4, "frequency_cm-1": 10, "speed_km_per_s": 1.5, "lifetime_ps": 59, "percent_of_heat": 1.6}], "heat_capacity_weighted_anharmonic_linewidth_percent_of_frequency": 7.2, "that_linewidth_without_four_phonon_scattering_percent": 3.8, "cubic_forces_at_classical_thermal_displacements_percent_of_harmonic": 20, "four_phonon_percent_of_heat_carrying_phonons_scattering": 26, "tunnelling_percent_of_conductivity": 19}, "ground_state": {"method": "r²SCAN", "program": "dft", "energy_above_hull_meV_per_atom": 0, "magnetic_order": "none"}, "notes_on_the_results": {"notes": ["The conductivity would be 63% higher without four-phonon scattering, and unchanged in the relaxation-time approximation. The rise without four-phonon scattering is more than those collisions' share suggests, partly since it rests on modes with little other scattering, which are sampled coarsely.", "Our own correction for the longest sound waves, which phono3py's mesh samples poorly, gives 9% of the conductivity.", "Tunnelling isn't calculated again for the mean values without four-phonon scattering, with one isotope of each element and in grains, but is held at 0.49 W/(m K).", "By the fitted force constants, the lowest optical mode at Γ is 60 cm⁻¹, moving the atoms mostly perpendicular to c, with 100% of its kinetic energy on O; and the lowest mode of the waves that double the cell, at the zone-boundary point q = (0, 0, 1), is 52 cm⁻¹, moving the atoms mostly perpendicular to c, with 40% of its kinetic energy on O, 34% on Cr and 26% on Ca.", "At 600 K its phonons are strongly damped. Heat then also shifts their frequencies, which is left out, and can change the value by a third or more.", "A separate calculation of its harmonic spectrum, by frozen waves, found no imaginary mode at its own wavevectors."]}, "run_times": {"this_property": ["Drawing of randomly displaced supercells: 2 s on 4 vCPUs (AMD EPYC).", "r²SCAN single point, 66 runs: from 5 s (36 atoms, 4 k-points) to 27 s (60 atoms, 4 k-points) on 4 vCPUs (AMD EPYC), summing to 16 min.", "r²SCAN single point, 14 runs (60 atoms): from 8 s to 14 s (both of those: 2×2×2 k-mesh) on 16 vCPUs (AMD EPYC), summing to 2.6 min.", "r²SCAN DFPT permittivity and Born charges with their ground state (12 atoms, 5×5×5 k-mesh, further k-points of its own for the field's response): 8 s on 16 vCPUs (AMD EPYC).", "phono3py and FourPhonon, phonon Boltzmann transport with three-phonon scattering and randomly sampled four-phonon processes, after a fit of force constants to given forces (12 atoms, 686 three-phonon q-points): 2.0 min on 16 vCPUs (AMD EPYC).", "Together these used 2.4 vCPU-hours."]}}